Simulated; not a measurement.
{"formula": "LaYSc", "space_group": "P4/nmm", "property": "electric field gradients and quadrupole couplings", "method": {"name": "r²SCAN", "program": "dft", "known_error": "These runs use the DFT code's usual PAW data, as the ground state did."}, "notes": ["The gradients are for atoms at rest. Vzz is the tensor's principal value of largest size. A coupling is the size of eQVzz/h, for the isotope's tabulated quadrupole moment Q (Stone, IAEA, INDC(NDS)-0833, 2021).", "The gradients are those of the magnetic state, whose order, uneven filling of the orbitals or slight distortion can give a site a gradient or an asymmetry that the structure's symmetry forbids. Where it makes a site's atoms differ, the largest is given. An NQR line leaves out the hyperfine field of that order, which would split it."], "caution": "Some of these results are doubtful; see the notes after them.", "values": {"sites": {"La": {"Vzz_1e21_V_per_m2": -2.79, "asymmetry": 0.0, "isotope": "139La", "quadrupole_coupling_size_MHz": 13.9, "highest_NQR_line_MHz": 2.98}, "Y": {"Vzz_1e21_V_per_m2": -0.94, "asymmetry": 0.0}, "Sc": {"Vzz_1e21_V_per_m2": 1.62, "asymmetry": 0.0, "Vzz_axis": "along c", "isotope": "45Sc", "quadrupole_coupling_size_MHz": 8.61, "highest_NQR_line_MHz": 1.85}}}, "structure": {"origin_choice": 2, "cell": {"a": 3.781, "c": 13.575}, "sites": [["La", "2c", 0.25, 0.25, 0.0961], ["Y", "2c", 0.25, 0.25, 0.7121], ["Sc", "2c", 0.25, 0.25, 0.4424]], "relaxed_in": "r²SCAN", "starting_structure": "a calculated one from the Alexandria database"}, "ground_state": {"method": "r²SCAN", "program": "dft", "energy_above_hull_meV_per_atom": null, "magnetic_order": "antiferromagnetic", "kind_of_order_is_decided_in_this_method": false}, "notes_on_the_results": {"notes": ["At La and Y, a coarser mesh of k-points may change the gradient by up to a quarter, or by 0.04 × 10²¹ V/m² where it is small.", "The remaining notes are on the crystal's structure and ground state.", "The magnetic order is undecided, since the lowest states are too close to rank with confidence. DFT often gives a metal weak moments that the real one lacks, so this one's may not be real.", "We don't give the energy above the hull, which is in doubt."]}, "run_times": {"this_property": ["r²SCAN single point with electric field gradients (12 atoms, 576 k-points, spin-polarised): 7.2 min on 4 vCPUs (Intel Xeon).", "r²SCAN single point with electric field gradients on a coarser k-mesh as a check (12 atoms, 242 k-points, spin-polarised): 4.2 min on 4 vCPUs (Intel Xeon).", "Together these used 46 vCPU-minutes."]}}